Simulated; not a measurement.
{"formula": "Rb4CaPu3O12", "space_group": "Im-3m", "property": "band gap", "method": {"name": "HSE06, without phonons or spin–orbit coupling", "program": "dft", "known_error": "We have no test on such magnets, and in our tests on four magnetic dioxides of actinides HSE06 missed the measured gap by 0.3 eV on average."}, "notes": ["Whether the gap is direct is left open, since the calculated cell is nearly 4 copies of a smaller one, whose bands it folds together.", "HSE06 with spin–orbit coupling isn't set up here for magnets.", "Spin–orbit coupling, which is left out, splits a partly filled f shell, and may change this gap markedly.", "The remaining notes are on the crystal's structure and ground state.", "A partly filled 5f shell has several states in r²SCAN, and a calculation can end in one that is up to 0.1 eV per atom above the lowest, with another gap and another ranking of the magnetic orders.", "r²SCAN puts the filled 5f levels of plutonium too high and the empty ones too low, so the real gap may be much wider than r²SCAN's, as it was by 1.5 to 2 eV in our tests of three dioxides.", "The ground state's two gaps alone don't show whether spin–orbit coupling has inverted the bands.", "r²SCAN can choose the wrong magnetic order, or give one to a crystal that really has none."], "caution": "The crystal's structure or ground state is in some doubt; see the notes after the results.", "values": {"band_gap_eV": 2.02, "gap_type": null, "least_direct_gap_eV": null, "band_gap_with_spin_orbit_eV": null}, "structure": {"cell": {"a": 8.595}, "sites": [["Rb", "8c", 0.25, 0.25, 0.25], ["Ca", "2a", 0, 0, 0], ["Pu", "6b", 0, 0.5, 0.5], ["O", "12d", 0.25, 0, 0.5], ["O", "12e", 0.277, 0, 0]], "relaxed_in": "r²SCAN", "starting_structure": "a calculated one from the Alexandria database"}, "ground_state": {"method": "r²SCAN", "program": "dft", "energy_above_hull_meV_per_atom": 0, "band_gap_eV": 0.4, "band_gap_with_spin_orbit_eV": 0.13, "magnetic_order": "ferromagnetic"}, "notes_on_the_results": {"notes": ["The remaining notes are on the crystal's structure and ground state.", "The ground state's moments on plutonium are the spins alone, without the orbital moments that spin–orbit coupling brings. The real moments on plutonium, and their order, may be quite different, or they may vanish."]}, "run_times": {"this_property": ["HSE06 single point with band energies, 2 runs (20 atoms, 3×3×3 k-mesh, bands at 5 k-points, spin-polarised): 3.3 to 3.9 min each on 16 vCPUs (Intel Xeon).", "PBEsol+U single point, 2 runs (20 atoms, 2×2×2 k-mesh, spin-polarised): 11 to 24 s each on 4 vCPUs (Intel Xeon).", "PBEsol+U search for the lowest filling of the orbitals (20 atoms, 2×2×2 k-mesh, spin-polarised, light settings): 1.8 min on 4 vCPUs (AMD EPYC).", "Together these used 2.1 vCPU-hours."]}}